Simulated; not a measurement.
{"material": "amorphous SiO₂/largely crystalline HfO₂ with an oxide layer of 75% Sn and 25% C", "family": "dipole layers between amorphous silica and largely crystalline hafnia", "design": {"dopant": "C", "codopant": "Sn", "share": 75}, "added_cations_1e14_per_cm2": {"C": 1.81, "Sn": 5.44}, "method": "Learned potentials made this structure. NEP89 quenched the two films, and PET-MAD relaxed them, and then, with every mass set to 25 u, melted the middle of the stack at 5000 K, held it at 3200 K for 4.5 ps, cooled it to 1400 K in 9 ps and then to 100 K, and relaxed it. r²SCAN at 500 eV (PAW, Γ point, dipole correction) then relaxed it for up to 12 steps, towards 0.12 eV/Å. Atoms tagged 0 stayed where the potentials put them, and those tagged 2 moved as one body. The undoped stacks' and crystalline oxides' values were calculated beforehand in the DFT code, with the same PAW files. A threshold shift is the vacuum step of a blank, which is the same stack with a layer of HfO₂, less this stack's. In trials with C alone, no chain of bonds joined the silica to the hafnia in 12 of 16 cells. The shift of such a cell is that of two separate faces with the oxide between them, and not of a bonded gate stack. About half of the carbon was free CO₂.", "check_against_measurements": "This method missed its check: for six elements, differences between mean shifts were 0.32 V off, where 0.25 was allowed and predicting no change gives 0.44. That supports a large change's direction, and not its size. The other quantities are unchecked. No measured shift was compared for C. No measured shift was compared for Sn.", "limits": "There is no silicon channel, gate metal or fixed charge, and the layer was put at the interface by hand. The potentials have no explicit long-range electrostatics. PET-MAD's energies favour large dipoles more than r²SCAN's do, so it probably exaggerates differences between layers. The slab's free faces can set its gap. The melt's height is fixed by an assumed volume for each oxide, which the added thickness mostly repeats.", "note": "This is one small glass. Its step scatters from glass to glass by 0.6 to 1.2 V, depending on the layer, so only the mean of many is a prediction. A state's shares are as the DFT code divides it among the atoms, and another division would give other shares.", "zero_of_the_shifts": "The blank only adds HfO₂ to HfO₂, which should shift nothing, yet its vacuum step lies 0.26 ± 0.05 V from that of the stack with no layer, for an unknown cause. So the zero of these shifts is unsure by about that much, and those from the blank were mostly more negative than the measured ones. This layer's mean shift is negative from the blank and positive from the stack with no layer, so the calculation doesn't show which way it moves a threshold.", "threshold_shift_of_all_cells_V": {"mean": -0.036, "standard_error": 0.083, "cells": 109, "mean_from_the_stack_with_no_layer": 0.243}, "r2SCAN": {"vacuum_step_hafnia_less_silica_eV": -1.02, "slab_gap_eV": 1.67, "highest_filled_state_shares": {"O": 0.95, "Si": 0.0, "Hf": 0.05, "Sn": 0.0, "C": 0.0}, "lowest_empty_state_shares": {"O": 0.56, "Si": 0.02, "Hf": 0.02, "Sn": 0.39, "C": 0.01}, "threshold_shift_V": -0.071, "largest_force_left_eV_per_angstrom": 0.5, "dopants": {"C": {"effective_coordination_number": 2.64, "oxygen_bond_angstrom": 1.264, "share_of_its_oxygens_on_Si": 0.33, "share_of_its_oxygens_on_Hf": 0.17}, "Sn": {"effective_coordination_number": 4.92, "oxygen_bond_angstrom": 2.04, "share_of_its_oxygens_on_Si": 0.22, "share_of_its_oxygens_on_Hf": 0.65}}, "Si_O_Si_bridges": 44, "oxygens_on_one_Si": 8, "O_O_bonds": 0}, "structure_from_the_learned_potentials": {"cell_angstrom": [10.5, 10.5, 30.0], "elements": "O O O Si O O Si Si O O O O O O Si O O Si Si O O O Si O O Si Si Si Si O O O Si Si O O O O O O O O O Si O Si O O O O O O Si Si Si O Si O Si O Si O O Si O Si Si O O O O O O O Hf Hf O O O Hf O O O Hf O Hf Hf O O O O Hf O Hf O O Hf O Hf O Hf O O Hf O Hf O O O O O O Hf O O O O Hf Hf Hf O O O O O Hf O Hf O O O Hf Hf Hf O O Hf O Hf O O O O O O O Sn Sn O O O C O Sn C O Sn O O O O O O O O Sn Sn O", "tags": "010101000100110001111001111100000010100001110011001100111000000011110011212111122111122221111111211112222122122221112211222111121211211221221121111111111111111111111111", "positions_angstrom": [[1.491, 1.993, 8.962], [2.546, 3.704, 10.654], [9.067, 2.102, 5.456], [4.963, 10.456, 13.533], [9.126, 8.83, 7.614], [2.76, 5.53, 12.462], [10.117, 4.784, 8.338], [3.852, 3.66, 6.625], [1.049, 8.034, 7.681], [2.611, 8.092, 13.048], [8.272, 7.332, 5.613], [5.706, 0.946, 8.183], [7.629, 2.056, 9.907], [0.155, 10.202, 8.966], [5.2, 6.271, 7.24], [8.322, 10.027, 5.419], [3.523, 3.583, 8.185], [0.82, 0.829, 9.875], [2.106, 4.051, 12.187], [0.501, 4.296, 12.275], [6.175, 6.218, 12.702], [2.605, 4.09, 5.713], [10.39, 8.672, 8.616], [1.945, 0.017, 10.711], [8.777, 5.918, 12.166], [8.706, 1.906, 11.137], [7.376, 9.837, 11.543], [9.594, 4.653, 11.561], [1.323, 4.971, 6.087], [8.034, 4.657, 5.81], [4.728, 7.453, 6.234], [4.507, 6.543, 8.687], [7.152, 0.854, 8.934], [3.943, 8.838, 6.53], [4.35, 9.266, 10.366], [4.949, 4.838, 6.535], [9.922, 4.759, 9.936], [9.481, 3.463, 7.634], [6.614, 1.457, 5.737], [8.233, 0.871, 7.715], [0.058, 4.29, 5.348], [7.114, 10.055, 9.925], [2.633, 2.931, 13.196], [3.884, 7.964, 9.415], [1.112, 4.947, 7.715], [1.286, 8.006, 6.068], [10.24, 1.66, 10.705], [3.88, 1.52, 10.035], [4.82, 10.1, 6.103], [6.773, 6.34, 7.501], [8.645, 3.347, 11.854], [10.373, 9.049, 11.732], [9.26, 3.594, 6.017], [5.319, 1.043, 6.593], [2.899, 2.714, 9.434], [5.037, 1.329, 14.48], [3.555, 0.131, 10.865], [9.29, 6.03, 7.698], [9.034, 8.709, 5.989], [0.013, 8.662, 5.34], [8.076, 6.075, 6.617], [2.578, 8.879, 5.679], [1.52, 6.485, 5.59], [8.101, 0.973, 6.092], [6.187, 10.12, 12.58], [2.321, 6.985, 11.946], [7.606, 6.971, 12.708], [2.828, 7.281, 10.425], [3.565, 8.89, 8.109], [4.25, 2.17, 6.197], [3.787, 0.286, 12.46], [3.198, 7.134, 15.988], [6.875, 5.401, 23.954], [7.009, 3.779, 20.741], [4.163, 5.638, 24.054], [8.616, 10.147, 17.69], [3.15, 9.471, 21.952], [1.254, 0.143, 20.487], [4.043, 8.172, 19.732], [4.279, 1.735, 24.093], [8.187, 0.286, 24.096], [9.517, 6.449, 18.974], [0.239, 1.977, 21.878], [8.674, 7.488, 20.474], [2.704, 9.828, 18.025], [6.944, 7.328, 23.267], [1.381, 3.594, 22.484], [5.241, 7.351, 24.487], [10.46, 3.518, 24.073], [8.983, 3.562, 16.377], [4.979, 2.381, 19.541], [3.332, 2.997, 18.797], [9.853, 0.712, 16.642], [1.256, 0.272, 16.832], [8.15, 1.469, 21.753], [0.042, 3.878, 18.913], [9.537, 9.108, 23.889], [1.579, 7.062, 18.586], [4.496, 6.336, 20.337], [0.204, 7.416, 20.933], [0.271, 1.904, 19.776], [8.003, 8.086, 24.66], [8.29, 6.211, 22.122], [9.153, 5.138, 23.647], [5.67, 1.984, 22.66], [7.02, 1.93, 19.848], [2.693, 2.144, 23.011], [4.873, 5.425, 22.239], [4.416, 5.156, 18.772], [2.309, 5.05, 23.491], [2.958, 0.027, 24.253], [8.462, 9.042, 22.178], [6.365, 3.906, 22.505], [5.808, 8.366, 17.538], [2.498, 6.283, 21.011], [2.05, 3.512, 20.479], [10.236, 6.798, 24.133], [4.152, 8.965, 23.723], [5.942, 9.027, 19.396], [2.759, 8.699, 14.91], [4.61, 3.685, 24.568], [5.471, 0.046, 24.213], [7.998, 3.325, 23.552], [7.158, 10.101, 15.877], [0.122, 9.312, 18.336], [0.777, 5.69, 19.849], [1.691, 1.744, 18.381], [9.364, 1.83, 23.43], [0.21, 5.817, 16.252], [0.185, 0.38, 24.041], [2.514, 0.307, 15.191], [4.046, 5.593, 16.716], [6.807, 0.145, 22.587], [2.038, 8.932, 19.547], [4.12, 4.214, 15.243], [2.856, 7.378, 23.949], [1.666, 0.248, 22.52], [6.425, 7.154, 20.285], [1.272, 6.855, 22.742], [5.777, 8.799, 22.32], [8.011, 9.005, 19.393], [0.076, 5.078, 21.939], [0.814, 8.824, 22.856], [4.749, 9.242, 14.595], [4.111, 1.994, 16.915], [8.357, 0.569, 11.975], [0.021, 7.52, 17.229], [0.46, 3.99, 16.906], [7.609, 3.159, 18.118], [5.906, 6.137, 15.852], [7.72, 8.269, 11.698], [0.063, 8.008, 11.183], [2.461, 4.381, 17.467], [5.83, 1.019, 16.419], [7.919, 3.094, 16.903], [0.675, 6.954, 11.705], [6.1, 4.732, 14.21], [6.651, 0.51, 18.196], [9.028, 1.202, 19.22], [8.667, 8.228, 16.822], [7.87, 7.485, 14.227], [6.183, 0.191, 20.611], [10.171, 7.728, 9.914], [7.079, 2.581, 16.03], [1.004, 8.808, 15.917], [3.141, 2.361, 15.041], [6.847, 8.028, 15.858], [1.274, 2.491, 15.855]]}, "structure_after_r2SCAN": {"cell_angstrom": [10.5, 10.5, 30.0], "elements": "O O O Si O O Si Si O O O O O O Si O O Si Si O O O Si O O Si Si Si Si O O O Si Si O O O O O O O O O Si O Si O O O O O O Si Si Si O Si O Si O Si O O Si O Si Si O O O O O O O Hf Hf O O O Hf O O O Hf O Hf Hf O O O O Hf O Hf O O Hf O Hf O Hf O O Hf O Hf O O O O O O Hf O O O O Hf Hf Hf O O O O O Hf O Hf O O O Hf Hf Hf O O Hf O Hf O O O O O O O Sn Sn O O O C O Sn C O Sn O O O O O O O O Sn Sn O", "tags": "010101000100110001111001111100000010100001110011001100111000000011110011212111122111122221111111211112222122122221112211222111121211211221221121111111111111111111111111", "positions_angstrom": [[1.491, 1.993, 8.962], [2.527, 3.814, 10.525], [9.067, 2.102, 5.456], [5.061, 10.611, 13.39], [9.126, 8.83, 7.614], [2.783, 5.618, 12.388], [10.117, 4.784, 8.338], [3.852, 3.66, 6.625], [1.049, 8.034, 7.681], [2.718, 8.209, 12.883], [8.272, 7.332, 5.613], [5.706, 0.946, 8.183], [7.604, 2.034, 9.946], [0.136, 10.202, 8.978], [5.2, 6.271, 7.24], [8.322, 10.027, 5.419], [3.523, 3.583, 8.185], [0.815, 0.831, 9.866], [2.164, 4.142, 12.06], [0.559, 4.281, 12.27], [6.39, 5.838, 12.666], [2.605, 4.09, 5.713], [10.39, 8.672, 8.616], [1.922, -0.001, 10.711], [8.899, 5.918, 12.154], [8.714, 1.879, 11.146], [7.415, 9.779, 11.438], [9.651, 4.603, 11.55], [1.323, 4.971, 6.087], [8.034, 4.657, 5.81], [4.728, 7.453, 6.234], [4.507, 6.543, 8.687], [7.152, 0.854, 8.934], [3.943, 8.838, 6.53], [4.333, 9.244, 10.365], [4.949, 4.838, 6.535], [9.94, 4.738, 9.94], [9.481, 3.463, 7.634], [6.614, 1.457, 5.737], [8.233, 0.871, 7.715], [0.058, 4.29, 5.348], [7.179, 9.999, 9.838], [2.865, 3.02, 12.951], [3.866, 7.954, 9.385], [1.112, 4.947, 7.715], [1.286, 8.006, 6.068], [10.246, 1.67, 10.707], [3.855, 1.527, 10.049], [4.82, 10.1, 6.103], [6.773, 6.34, 7.501], [8.671, 3.326, 11.878], [10.202, 9.046, 11.741], [9.26, 3.594, 6.017], [5.319, 1.043, 6.593], [2.894, 2.72, 9.407], [5.161, 1.57, 14.173], [3.531, 0.113, 10.839], [9.29, 6.03, 7.698], [9.034, 8.709, 5.989], [0.013, 8.662, 5.34], [8.076, 6.075, 6.617], [2.578, 8.879, 5.679], [1.52, 6.485, 5.59], [8.101, 0.973, 6.092], [6.178, 10.13, 12.388], [2.317, 7.061, 11.868], [7.69, 6.908, 12.617], [2.736, 7.303, 10.323], [3.565, 8.89, 8.109], [4.25, 2.17, 6.197], [3.763, 0.276, 12.443], [3.238, 7.532, 15.778], [6.813, 5.765, 23.576], [6.98, 4.173, 20.36], [4.101, 6.002, 23.676], [8.662, 10.564, 17.381], [3.041, 9.784, 21.507], [1.199, 0.508, 20.108], [4.042, 8.491, 19.394], [4.217, 2.1, 23.715], [8.125, 0.651, 23.718], [9.482, 6.799, 18.593], [0.178, 2.35, 21.485], [8.654, 7.862, 20.113], [2.68, 10.121, 17.831], [6.882, 7.693, 22.889], [1.318, 3.958, 22.106], [5.179, 7.715, 24.108], [10.398, 3.883, 23.695], [8.961, 4.112, 15.8], [4.976, 2.76, 19.214], [3.345, 3.372, 18.494], [9.922, 1.193, 16.431], [1.283, 0.52, 16.631], [8.076, 1.85, 21.379], [0.045, 4.239, 18.429], [9.475, 9.473, 23.511], [1.574, 7.378, 18.224], [4.471, 6.685, 20.028], [0.195, 7.815, 20.524], [0.302, 2.274, 19.396], [7.941, 8.451, 24.282], [8.228, 6.575, 21.744], [9.091, 5.502, 23.269], [5.608, 2.349, 22.282], [7.036, 2.307, 19.538], [2.631, 2.509, 22.633], [4.811, 5.79, 21.861], [4.349, 5.475, 18.487], [2.246, 5.415, 23.112], [2.895, 0.392, 23.875], [8.4, 9.406, 21.8], [6.303, 4.271, 22.127], [5.775, 8.872, 17.226], [2.462, 6.668, 20.636], [1.987, 3.901, 20.083], [10.174, 7.162, 23.755], [4.09, 9.329, 23.345], [5.923, 9.369, 19.13], [2.788, 9.039, 14.657], [4.548, 4.05, 24.19], [5.409, 0.41, 23.835], [7.936, 3.69, 23.174], [7.273, 10.579, 15.531], [0.088, 9.659, 17.977], [0.736, 6.024, 19.476], [1.76, 2.094, 18.018], [9.302, 2.194, 23.052], [0.267, 6.196, 15.849], [0.123, 0.745, 23.662], [2.64, 0.606, 15.047], [3.948, 5.967, 16.527], [6.745, 0.509, 22.209], [2.042, 9.218, 19.38], [4.257, 4.56, 14.932], [2.794, 7.743, 23.571], [1.604, 0.613, 22.142], [6.406, 7.51, 19.956], [1.21, 7.22, 22.364], [5.715, 9.164, 21.942], [7.981, 9.379, 19.03], [0.036, 5.456, 21.521], [0.752, 9.189, 22.478], [4.918, 9.432, 14.52], [4.219, 2.41, 16.591], [8.376, 0.508, 11.935], [-0.009, 7.851, 16.897], [0.483, 4.354, 16.463], [7.643, 3.595, 17.569], [5.938, 6.454, 15.831], [7.607, 8.16, 11.576], [0.019, 8.029, 11.19], [2.488, 4.666, 17.002], [5.938, 1.489, 16.073], [7.923, 3.741, 16.389], [0.677, 7.029, 11.752], [6.102, 5.08, 14.422], [6.752, 1.056, 17.803], [9.016, 1.629, 18.921], [8.662, 8.636, 16.448], [7.722, 7.54, 14.1], [6.144, 0.577, 20.216], [10.187, 7.724, 9.919], [6.875, 3.429, 15.469], [1.016, 9.125, 15.584], [3.161, 2.614, 14.831], [6.804, 8.526, 15.589], [1.262, 2.881, 15.401]]}, "run_times": ["melt and quench of 2 cells with the learned potential PET-MAD, 64 runs (168 atoms): 2,251 to 5,944 s each on 4 vCPUs (AMD EPYC, Intel Xeon).", "r²SCAN relaxation, 119 runs (168 atoms): 182 to 920 s each on 16 vCPUs (AMD EPYC, Intel Xeon).", "HSE06 single point, 4 runs (168 atoms): 528 to 928 s each on 16 vCPUs (AMD EPYC, Intel Xeon)."]}